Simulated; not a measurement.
{"formula": "Zn2MoO4(TeO3)", "space_group": "P2_1", "property": "the band gap in LAK, TASK, mTASK or HLE17, semilocal stand-ins for a hybrid", "method": {"name": "a meta-GGA made for gaps, starting from the crystal as relaxed in r²SCAN", "program": "VASP 6.6.1", "settings": {"functional": "LAK"}, "run_in": "LAK", "in_general": "Each meta-GGA is self-consistent on the ground state's structure and magnetic order, without spin–orbit coupling. In our tests against measured gaps, mean errors for s–p semiconductors and wide-gap insulators were: TASK +0.1 and −0.5 eV, mTASK +0.4 and +0.5, LAK −0.2 and −2.4, HLE17 −0.3 and −1.7, and r²SCAN −0.6 and −2.5. All were low for oxides with empty d shells, and TASK averaged −0.7 in oxides and fluorides. VASP gives the levels, and our own scripts find the band edges. Any check in GPAW calls Libxc through a wrapper of our own for LAK and HLE17, and makes some of its PAW files afresh."}, "values": {"band_gap_in_LAK_in_eV": 3.88, "excess_of_the_least_direct_gap_over_the_band_gap_in_LAK_in_eV": 0}, "structure": {"cell": {"a": 5.163, "b": 8.43, "c": 7.267, "beta": 99.53}, "sites": [["Zn", "2a", 0.0233, 0, 0.2616], ["Zn", "2a", 0.4476, 0.176, 0.9859], ["Mo", "2a", 0.4227, 0.67, 0.4832], ["Te", "2a", 0.0141, 0.8886, 0.8574], ["O", "2a", 0.1882, 0.346, 0.954], ["O", "2a", 0.2057, 0.6972, 0.8689], ["O", "2a", 0.2212, 0.5204, 0.5522], ["O", "2a", 0.2454, 0.8484, 0.4473], ["O", "2a", 0.2522, 0.9891, 0.0487], ["O", "2a", 0.2872, 0.1935, 0.3453], ["O", "2a", 0.4966, 0.1096, 0.7337]], "relaxed_in": "r²SCAN", "starting_structure": "a measured one from the Crystallography Open Database"}, "notes_on_the_results": {"notes": ["Band gap in LAK, by VASP, on the structure that r²SCAN gave: 3.88 eV, direct, at Γ.", "Band gap in r²SCAN itself, by our DFT code in the ground state: 3.82 eV, indirect, from a point near k = (0, 0.33, 0) to Γ. Here k is in the reciprocal axes of the conventional cell."]}, "run_times": {"this_calculation": ["VASP, LAK ground state and band-edge search (22 atoms, 36 k-points): 10 min on 16 vCPUs (AMD EPYC)."]}}